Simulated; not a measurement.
{"molecule": "ZrCl2(OH)", "what": "How dichloro(hydroxo)zirconium ionises, takes up an electron and breaks into ions, in the gas", "formula": "HCl2OZr", "ligands": {"OH": "hydroxo"}, "about": "Each species is calculated as one molecule in vacuum, in its lowest form found. Molecules are chosen to fill series, and some have never been made.", "series": ["The ions of MCl2(OH), in the gas", "The ions of Zr(OH)X2, in the gas", "The ions of ZrCl2X, in the gas", "The ions of ZrClₙ(OH), in the gas", "The ions of ZrCl₃₋ₙ(OH)ₙ, in the gas", "The ions of ZrCl2(OH)ₙ, in the gas", "Ions by the loss of Cl from MCl2(OH), in the gas", "Ions by the loss of X from Zr(OH)X2, in the gas", "Ions by the loss of Cl from ZrCl2X, in the gas", "Ions by the loss of Cl from ZrClₙ(OH), in the gas", "Ions by the loss of Cl from ZrCl₃₋ₙ(OH)ₙ, in the gas", "Ions by the loss of Cl from ZrCl2(OH)ₙ, in the gas", "Ions by the loss of OH from MCl2(OH), in the gas", "Ions by the loss of OH from Zr(OH)X2, in the gas", "Ions by the loss of X from ZrCl2X, in the gas", "Ions by the loss of OH from ZrClₙ(OH), in the gas", "Ions by the loss of OH from ZrCl₃₋ₙ(OH)ₙ, in the gas"], "method": {"program": "PySCF 2.15.1, with density fitting. Our own code converges most of its orbitals, by direct minimisation, moves the atoms, and does some of its sums in a faster order.", "structures": "Relaxed in ωB97X-D3(BJ) and def2-TZVP (def2-SVP on C and H past 12 atoms), with core potentials beyond Kr, and with diffuse s and p functions for an anion. Differences of its forces gave the harmonic vibrations. Hirshfeld's charges and spins rest on spherical, spin-restricted Hartree–Fock atoms in their ground configurations, with fractional fillings.", "search": "A neutral's shapes, conformers and spins were searched with the learned potential OrbMol-v2, and then with DFT. Each ion was relaxed in its likely spins, first in def2-SVP, from the neutral's structure, from forms that the potential proposed and, with up to 8 atoms, from stretched and bent ones. It's the lowest form that any start reached, even if its bonds changed. Other isomers weren't searched for, and may lie lower.", "energies": "Differences of single points on those structures, with all electrons and scalar relativity (X2C), in x2c-TZVPPall with diffuse s, p and d functions (on H, x2c-TZVPall with a diffuse s). Each electronic state is the lowest found in ωB97X-D3(BJ), and the other methods start from it. Open shells are unrestricted, and so is a singlet where that was found to lower it. The main method is ωB97M-V, whose VV10 term is added after convergence, and B2GP-PLYP is a double hybrid. Each species has the spin that is lowest in ωB97M-V, unless all three other functionals put another lower. PBE0, and r²SCAN more so, tend to spread a hole or an extra electron too widely, which makes such ions too stable. An anion counts only if it holds its electron, in ωB97M-V and at its own structure, since the energy of one that doesn't depends on the basis.", "CCSD(T)": "On BHandHLYP's determinant of the same state, in x2c-QZVPPall with diffuse s to f functions (on H, x2c-TZVPPall with diffuse s and p). The empty orbitals are cut to the natural ones with fillings over about 10⁻⁴, and MP2 adds the rest. The valence is correlated, with the outer core of groups 1 to 12 and the filled d shell of groups 13 and 14. It isn't extrapolated to a complete basis.", "shared_terms": "Every method's value includes the same spin–orbit shift, from two-component X2C with Boettger's screening, in a split-valence basis, with 30% exact and 70% non-collinear Slater exchange, whose spin part is scaled where a transition metal's spin would otherwise change. In tests that scaling itself lowered a state by up to 0.14 eV (2% of an ionisation energy), and which states had it isn't recorded. The shift can also miss much of a degenerate level's lowering, which matters most in small radicals of heavy metals. Adiabatic values and thresholds are for 0 K, with the same unscaled zero-point energies. Vertical ones have none. An affinity is positive where the anion lies below the neutral.", "neutrals_whose_search_was_refined_in_PBE0-D3(BJ)_in_dft": ["ZrCl2(OH)", "ZrCl2", "OH"]}, "checks_against_measurements": ["On 24 measured vertical ionisation energies of transition metals' compounds (d⁰ and d¹⁰ halides and oxides, metallocenes and two carbonyls), ωB97M-V is off by a mean of 0.22 eV (2.3%), which passes the limit of 5% that was set beforehand, as do its trends. It had no case like this one, so this counts as unchecked.", "On 23 measured adiabatic ionisation energies of transition metals' compounds (small oxides, carbonyls, Cp compounds and three monofluorides), ωB97M-V is off by a mean of 0.22 eV (2.9%), which passes the limit of 5% that was set beforehand, as do its trends. It had no case like this one, so this counts as unchecked.", "On 36 measured adiabatic electron affinities of transition metals' compounds (mostly oxides and carbonyls, with only two halides), ωB97M-V is off by a mean of 0.20 eV (9.8%), which passes the limit of 12% that was set beforehand, as do its trends. It had no case like this one, so this counts as unchecked.", "On 14 measured vertical detachment energies (two thirds of them of metal halides' closed-shell anions), ωB97M-V is off by a mean of 0.13 eV (2.7%), but that is too few to judge. It gave no value for 1 more. Its mean signed error is -2.0%, and its largest is 0.22 eV. Its differences between related molecules are 17% off, and 5 of the 5 that are clearly not zero have the right sign. The other methods' mean errors are PBE0-D3(BJ) 11.1% on 14, r²SCAN-D4 15.0% on 14, B2GP-PLYP-D3(BJ) 5.4% on 14, CCSD(T) 1.2% on 14.", "On 16 measured thresholds of dissociative ionisation (of halomethanes, three hydrides and three carbonyls), ωB97M-V is off by a mean of 0.25 eV (2.1%), which passes the limit of 3% that was set beforehand, as do its trends. It had no case like this one, so this counts as unchecked.", "Vertical affinities and the other thresholds have no check of their own."], "check_of_the_search": "120 of these molecules, of up to 25 atoms, were drawn at random and calculated again from other starts, with twice the search. Of 63 main-group ones, 59 kept their ionisation energies and adiabatic affinity within 0.05 eV (about 0.5% of an ionisation energy), and in 1 a value changed by over 0.2 eV or only one search found the ion. Of 57 with a transition metal, 54 kept their ionisation energies and adiabatic affinity within 0.05 eV (about 0.5% of an ionisation energy), and in none a value changed by over 0.2 eV or only one search found the ion.", "check_in_a_second_code": "Psi4 1.11 repeated ωB97M-V's single points for 56 small molecules drawn at random, from its own first guess and with no search for the electronic state. Of 99 adiabatic ionisation energies and affinities, 88 agree within 0.02 eV (about 0.2% of an ionisation energy, or 1% of an affinity), and 9 differ by over 0.1 eV. In 8 of those Psi4's total energies are the higher, as they would be if it stopped in a higher state. The median difference is 0.3 meV. ", "doubts": ["Some of these results are doubtful; see the notes after them."], "ionisation": {"vertical_ionisation_energy": {"eV": {"ωB97M-V": 7.6, "PBE0-D3(BJ)": 7.61, "r²SCAN-D4": 7.56, "B2GP-PLYP-D3(BJ)": 7.58, "CCSD(T)": 7.62}, "agreement": "They agree on its sign, and span 0.06 eV (1% of ωB97M-V's).", "of_which_eV": {"spin–orbit": 0.0}}, "adiabatic_ionisation_energy": {"eV": {"ωB97M-V": 7.4, "PBE0-D3(BJ)": 7.35, "r²SCAN-D4": 7.32, "B2GP-PLYP-D3(BJ)": 7.38, "CCSD(T)": 7.43}, "agreement": "They agree on its sign, and span 0.11 eV (1% of ωB97M-V's).", "of_which_eV": {"zero-point": 0.03, "spin–orbit": 0.0}}, "the_ion's_relaxation_from_the_neutral's_structure_in_ωB97M-V_eV": -0.23, "the_orbital_that_is_emptied_in_ωB97M-V": {"percent_on": {"Zr 4d": 69, "Zr 5s": 26, "beyond the free atoms' filled and partly filled shells": 5}, "rms_radius_Å": 1.5, "without_that_electron_it_is_a": "singlet"}}, "attachment": {"vertical_electron_affinity": {"eV": {"ωB97M-V": 0.87, "PBE0-D3(BJ)": 0.75, "r²SCAN-D4": 0.67, "B2GP-PLYP-D3(BJ)": 0.87, "CCSD(T)": 0.97}, "agreement": "They agree on its sign, and span 0.30 eV (34% of ωB97M-V's).", "of_which_eV": {"spin–orbit": 0.0}}, "adiabatic_electron_affinity": {"eV": {"ωB97M-V": 1.0, "PBE0-D3(BJ)": 0.87, "r²SCAN-D4": 0.82, "B2GP-PLYP-D3(BJ)": 0.98, "CCSD(T)": 1.09}, "agreement": "They agree on its sign, and span 0.27 eV (27% of ωB97M-V's).", "of_which_eV": {"zero-point": 0.03, "spin–orbit": 0.0}}, "anion's_vertical_detachment_energy": {"eV": {"ωB97M-V": 1.25, "PBE0-D3(BJ)": 1.12, "r²SCAN-D4": 1.04, "B2GP-PLYP-D3(BJ)": 1.24, "CCSD(T)": 1.35}, "agreement": "They agree on its sign, and span 0.31 eV (25% of ωB97M-V's).", "of_which_eV": {"spin–orbit": 0.0}}, "the_ion's_relaxation_from_the_neutral's_structure_in_ωB97M-V_eV": -0.1, "the_extra_electron's_orbital_in_the_relaxed_anion_in_ωB97M-V": {"percent_on": {"Zr 4d": 57, "Zr 5s": 38}, "rms_radius_Å": 2.0, "without_that_electron_it_is_a": "doublet"}}, "breaking": {"a_threshold_is": "The least energy that an electron has to bring, for two parts at rest in their lowest forms. An ion can appear later than that, since no barrier or rate of breaking is calculated, and attachment happens only at the molecule's resonances, which aren't calculated either. A negative threshold means that the step gives out energy. To break a bond into neutrals or an ion pair, an electron usually has to excite the molecule first, which can take several eV more than the energy given. Only the breaks that are listed were calculated, and another, such as one within a ligand or the loss of H2 or HX, may need less.", "breaks": [{"parts": [{"species": "ZrCl(OH)", "name": "chloro(hydroxo)zirconium", "spins": {"ZrCl(OH)": "triplet", "ZrCl(OH)⁺": "doublet", "ZrCl(OH)⁻": "doublet"}, "in_ωB97M-V_eV": {"adiabatic ionisation energy": 6.64, "adiabatic electron affinity": 1.09}}, {"species": "Cl", "name": "chlorine atom", "spins": {"Cl": "doublet", "Cl⁺": "triplet", "Cl⁻": "singlet"}, "in_ωB97M-V_eV": {"adiabatic ionisation energy": 12.99, "adiabatic electron affinity": 3.59}}], "thresholds": [{"bond dissociation energy at 0 K": "ZrCl2(OH) → ZrCl(OH) + Cl", "eV": {"ωB97M-V": 5.39, "PBE0-D3(BJ)": 5.3, "r²SCAN-D4": 5.37, "B2GP-PLYP-D3(BJ)": 5.38, "CCSD(T)": 5.38}, "agreement": "They agree on its sign, and span 0.09 eV (2% of ωB97M-V's).", "of_which_eV": {"zero-point": -0.03, "spin–orbit": -0.05}}, {"dissociative ionisation": "e⁻ + ZrCl2(OH) → ZrCl(OH)⁺ + Cl + 2 e⁻", "eV": {"ωB97M-V": 12.03, "PBE0-D3(BJ)": 11.99, "r²SCAN-D4": 12.04, "B2GP-PLYP-D3(BJ)": 12.08, "CCSD(T)": 12.1}, "agreement": "They agree on its sign, and span 0.11 eV (1% of ωB97M-V's).", "of_which_eV": {"zero-point": -0.02, "spin–orbit": -0.04}, "dissociation_energy_of_ZrCl2(OH)⁺_into_these_in_ωB97M-V_eV": 4.62}, {"dissociative ionisation": "e⁻ + ZrCl2(OH) → ZrCl(OH) + Cl⁺ + 2 e⁻", "eV": {"ωB97M-V": 18.38, "PBE0-D3(BJ)": 18.27, "r²SCAN-D4": 18.39, "B2GP-PLYP-D3(BJ)": 18.27, "CCSD(T)": 18.28}, "agreement": "They agree on its sign, and span 0.12 eV (1% of ωB97M-V's).", "of_which_eV": {"zero-point": -0.03, "spin–orbit": -0.02}, "dissociation_energy_of_ZrCl2(OH)⁺_into_these_in_ωB97M-V_eV": 10.97}, {"dissociative attachment": "e⁻ + ZrCl2(OH) → ZrCl(OH)⁻ + Cl", "eV": {"ωB97M-V": 4.3, "PBE0-D3(BJ)": 4.46, "r²SCAN-D4": 4.52, "B2GP-PLYP-D3(BJ)": 4.36, "CCSD(T)": 4.22}, "agreement": "They agree on its sign, and span 0.30 eV (7% of ωB97M-V's).", "of_which_eV": {"zero-point": -0.05, "spin–orbit": -0.07}, "dissociation_energy_of_ZrCl2(OH)⁻_into_these_in_ωB97M-V_eV": 5.3}, {"dissociative attachment": "e⁻ + ZrCl2(OH) → ZrCl(OH) + Cl⁻", "eV": {"ωB97M-V": 1.81, "PBE0-D3(BJ)": 1.78, "r²SCAN-D4": 1.8, "B2GP-PLYP-D3(BJ)": 1.87, "CCSD(T)": 1.85}, "agreement": "They agree on its sign, and span 0.09 eV (5% of ωB97M-V's).", "of_which_eV": {"zero-point": -0.03, "spin–orbit": -0.01}, "dissociation_energy_of_ZrCl2(OH)⁻_into_these_in_ωB97M-V_eV": 2.81}, {"ion pair": "e⁻ + ZrCl2(OH) → ZrCl(OH)⁺ + Cl⁻ + e⁻", "eV": {"ωB97M-V": 8.44, "PBE0-D3(BJ)": 8.47, "r²SCAN-D4": 8.47, "B2GP-PLYP-D3(BJ)": 8.57, "CCSD(T)": 8.57}, "agreement": "They agree on its sign, and span 0.13 eV (2% of ωB97M-V's).", "of_which_eV": {"zero-point": -0.02, "spin–orbit": 0.0}}]}, {"parts": [{"species": "ZrCl2", "name": "zirconium dichloride", "spins": {"ZrCl2": "triplet", "ZrCl2⁺": "doublet", "ZrCl2⁻": "doublet"}, "in_ωB97M-V_eV": {"adiabatic ionisation energy": 7.2, "adiabatic electron affinity": 1.56}}, {"species": "OH", "name": "hydroxyl radical", "spins": {"OH": "doublet", "OH⁺": "triplet", "OH⁻": "singlet"}, "in_ωB97M-V_eV": {"adiabatic ionisation energy": 12.98, "adiabatic electron affinity": 1.7}}], "thresholds": [{"bond dissociation energy at 0 K": "ZrCl2(OH) → ZrCl2 + OH", "eV": {"ωB97M-V": 5.7, "PBE0-D3(BJ)": 5.54, "r²SCAN-D4": 5.59, "B2GP-PLYP-D3(BJ)": 5.72, "CCSD(T)": 5.77}, "agreement": "They agree on its sign, and span 0.23 eV (4% of ωB97M-V's).", "of_which_eV": {"zero-point": -0.12, "spin–orbit": -0.01}}, {"dissociative ionisation": "e⁻ + ZrCl2(OH) → ZrCl2⁺ + OH + 2 e⁻", "eV": {"ωB97M-V": 12.9, "PBE0-D3(BJ)": 12.77, "r²SCAN-D4": 12.79, "B2GP-PLYP-D3(BJ)": 12.95, "CCSD(T)": 13.03}, "agreement": "They agree on its sign, and span 0.26 eV (2% of ωB97M-V's).", "of_which_eV": {"zero-point": -0.1, "spin–orbit": 0.0}, "dissociation_energy_of_ZrCl2(OH)⁺_into_these_in_ωB97M-V_eV": 5.5}, {"dissociative ionisation": "e⁻ + ZrCl2(OH) → ZrCl2 + OH⁺ + 2 e⁻", "eV": {"ωB97M-V": 18.68, "PBE0-D3(BJ)": 18.5, "r²SCAN-D4": 18.58, "B2GP-PLYP-D3(BJ)": 18.65, "CCSD(T)": 18.7}, "agreement": "They agree on its sign, and span 0.20 eV (1% of ωB97M-V's).", "of_which_eV": {"zero-point": -0.16, "spin–orbit": -0.01}, "dissociation_energy_of_ZrCl2(OH)⁺_into_these_in_ωB97M-V_eV": 11.27}, {"dissociative attachment": "e⁻ + ZrCl2(OH) → ZrCl2⁻ + OH", "eV": {"ωB97M-V": 4.15, "PBE0-D3(BJ)": 4.28, "r²SCAN-D4": 4.26, "B2GP-PLYP-D3(BJ)": 4.25, "CCSD(T)": 4.19}, "agreement": "They agree on its sign, and span 0.13 eV (3% of ωB97M-V's).", "of_which_eV": {"zero-point": -0.12, "spin–orbit": -0.03}, "dissociation_energy_of_ZrCl2(OH)⁻_into_these_in_ωB97M-V_eV": 5.15}, {"dissociative attachment": "e⁻ + ZrCl2(OH) → ZrCl2 + OH⁻", "eV": {"ωB97M-V": 4.0, "PBE0-D3(BJ)": 3.97, "r²SCAN-D4": 3.98, "B2GP-PLYP-D3(BJ)": 3.98, "CCSD(T)": 4.0}, "agreement": "They agree on its sign, and span 0.03 eV (1% of ωB97M-V's).", "of_which_eV": {"zero-point": -0.11, "spin–orbit": -0.01}, "dissociation_energy_of_ZrCl2(OH)⁻_into_these_in_ωB97M-V_eV": 5.0}, {"ion pair": "e⁻ + ZrCl2(OH) → ZrCl2⁺ + OH⁻ + e⁻", "eV": {"ωB97M-V": 11.2, "PBE0-D3(BJ)": 11.19, "r²SCAN-D4": 11.18, "B2GP-PLYP-D3(BJ)": 11.22, "CCSD(T)": 11.25}, "agreement": "They agree on its sign, and span 0.07 eV (1% of ωB97M-V's).", "of_which_eV": {"zero-point": -0.1, "spin–orbit": 0.0}}]}], "notes": ["In ωB97M-V the lowest dissociative ionisation here is e⁻ + ZrCl2(OH) → ZrCl(OH)⁺ + Cl + 2 e⁻, at 12.03 eV. It's the lowest in the other methods too.", "In ωB97M-V the lowest dissociative attachment here is e⁻ + ZrCl2(OH) → ZrCl(OH) + Cl⁻, at 1.81 eV. It's the lowest in the other methods too."]}, "structures": [{"species": "ZrCl2(OH)", "spin": "doublet", "⟨S²⟩_in_ωB97M-V": 0.75, "in_ωB97X-D3(BJ)": {"parts": [{"part": "Zr", "count": 1, "Hirshfeld_charge_e": 0.62, "Hirshfeld_spin": 0.96}, {"part": "Cl", "count": 2, "distances_Å": {"Zr–Cl": 2.353}, "Hirshfeld_charge_e": -0.23, "Hirshfeld_spin": 0.01}, {"part": "OH", "count": 1, "distances_Å": {"Zr–O": 1.9}, "Hirshfeld_charge_e": -0.17, "Hirshfeld_spin": 0.01}], "angles_degrees": {"Cl–Zr–Cl": [122], "Cl–Zr–O": [119]}, "zero_point_energy_eV": 0.4, "harmonic_wavenumbers_cm⁻¹": "65 91 134 258 376 382 424 734 3990", "atoms_Å": "Zr 0.000 0.000 0.000; Cl 0.725 -2.232 -0.162; Cl 1.378 1.796 -0.642; O -1.746 0.362 0.658; H -2.623 0.545 0.986"}}, {"species": "ZrCl2(OH)⁺", "spin": "singlet", "starts_relaxed": {"by the learned potential": 26, "by DFT": 7}, "in_ωB97X-D3(BJ)": {"parts": [{"part": "Zr", "count": 1, "Hirshfeld_charge_e": 1.14}, {"part": "Cl", "count": 2, "distances_Å": {"Zr–Cl": 2.266}, "Hirshfeld_charge_e": -0.05}, {"part": "OH", "count": 1, "distances_Å": {"Zr–O": 1.843}, "Hirshfeld_charge_e": -0.05}], "angles_degrees": {"Cl–Zr–Cl": [111], "Cl–Zr–O": [111]}, "zero_point_energy_eV": 0.428, "harmonic_wavenumbers_cm⁻¹": "92 124 161 364 460 486 520 832 3861", "atoms_Å": "Zr 0.000 0.000 0.000; Cl 0.422 -0.529 -2.163; Cl 1.202 -1.299 1.415; O 0.314 1.788 0.318; H 0.652 2.684 0.436"}}, {"species": "ZrCl2(OH)⁻", "spin": "singlet", "spins_relaxed": ["singlet", "triplet"], "electronic_energies_of_other_low_spins_over_this_one_eV": {"triplet": {"ωB97M-V": 0.28, "PBE0-D3(BJ)": 0.12, "r²SCAN-D4": 0.09, "B2GP-PLYP-D3(BJ)": 0.33}}, "starts_relaxed": {"by the learned potential": 44, "by DFT": 14}, "in_ωB97X-D3(BJ)": {"parts": [{"part": "Zr", "count": 1, "Hirshfeld_charge_e": 0.01}, {"part": "Cl", "count": 2, "distances_Å": {"Zr–Cl": 2.411}, "Hirshfeld_charge_e": -0.35}, {"part": "OH", "count": 1, "distances_Å": {"Zr–O": 1.968}, "Hirshfeld_charge_e": -0.3}], "angles_degrees": {"Cl–Zr–Cl": [127], "Cl–Zr–O": [116, 117]}, "zero_point_energy_eV": 0.368, "harmonic_wavenumbers_cm⁻¹": "74 83 128 245 272 318 364 623 3834", "atoms_Å": "Zr 0.000 0.000 0.000; Cl 0.397 -2.309 -0.569; Cl 1.435 1.880 -0.477; O -1.607 0.369 1.073; H -2.423 0.572 0.601"}}], "notes_on_the_results": {"doubts": ["The singlet of ZrCl(OH) lies too close to its triplet to be sure of its spin."]}, "run_times": ["ωB97X-D3(BJ) relaxations of a neutral species, with its vibrations, and its single points in four functionals and with spin–orbit coupling, and its ions at that structure, its Hartree–Fock orbitals and its dipole in small fields, in PySCF, 5 runs (1 to 5 atoms): 20 to 515 s each on 4 vCPUs (AMD EPYC).", "CCSD(T) in a quadruple-zeta basis, in PySCF, 6 runs (5 atoms): 87 to 550 s each on 16 vCPUs (AMD EPYC).", "search over the ions' shapes, conformers and spins, with the learned potential OrbMol-v2, 3 runs (3 to 5 atoms): 17 to 25 s each on 4 vCPUs (AMD EPYC).", "ωB97X-D3(BJ) relaxations of a cation, with its vibrations, and its single points in four functionals and with spin–orbit coupling, in PySCF, 5 runs (1 to 5 atoms): 14 to 360 s each on 4 vCPUs (AMD EPYC).", "ωB97X-D3(BJ) relaxations of an anion, with its vibrations, and its single points in four functionals and with spin–orbit coupling, in PySCF, 5 runs (1 to 5 atoms): 13 to 777 s each on 4 vCPUs (AMD EPYC).", "search over shapes, conformers and spins, with the learned potential OrbMol-v2 (4 atoms): 22 s on 4 vCPUs (AMD EPYC).", "CCSD(T) in a quadruple-zeta basis, in PySCF, 6 runs (3 to 4 atoms): 173 to 997 s each on 8 vCPUs (AMD EPYC, Intel Xeon).", "CCSD(T) in a quadruple-zeta basis, in PySCF, 6 runs (1 to 2 atoms): 6 to 10 s each on 4 vCPUs (AMD EPYC)."]}